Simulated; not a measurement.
{"formula": "BaAg2Zn3", "space_group": "P6/mmm", "property": "relaxed structure and formation energy", "method": {"name": "r²SCAN", "program": "dft", "known_error": "On alloys and other crystals with few anions or none in our tests, it missed measured formation enthalpies by 0.05 eV per atom and volumes by 1.5% on average. Its competing phases and elements may have used any of our builds. Put on one zero, their energies agreed within 0.13 meV per atom in nine of ten, but about one magnetic run in fifty ended in another state."}, "notes": ["A learned potential took the relaxation's first steps, and DFT finished it. No distortion of lower symmetry was looked for, except any that an order of spins or orbitals brings, so the crystal may be unstable against one.", "The hull is built from a list of measured and predicted phases of these elements, in the same method. Most of those were relaxed by a learned potential and then loosely by DFT, which in a few left the potential's cell as it was.", "In our tests the cohesive energies of 22 transition metals missed by 0.4 eV per atom on average, and a compound carries its elements' errors in proportion.", "The states at the Fermi level are averaged over about 0.1 eV.", "The formation energy is relative to bcc Ba, fcc Ag and hcp Zn."], "structure": {"cell": {"a": 5.74, "c": 4.428}, "sites": [["Ba", "1a", 0, 0, 0], ["Ag", "2c", "1/3", "2/3", 0], ["Zn", "3g", 0.5, 0, 0.5]], "relaxed_in": "r²SCAN", "before_relaxation": {"source": "a calculated one from the Alexandria database", "space_group": "P6/mmm", "cell": {"a": 5.804, "c": 4.488}, "sites": [["Ba", "1a", 0, 0, 0], ["Ag", "2c", "1/3", "2/3", 0], ["Zn", "3g", 0.5, 0, 0.5]]}}, "values": {"formation_energy_eV_per_atom": -0.167, "energy_above_hull_meV_per_atom": 70, "cohesive_energy_eV_per_atom": 2.2, "band_gap_eV": 0.0, "states_at_fermi_level_per_eV_per_atom": 0.48, "unenhanced_sommerfeld_coefficient_mJ_per_K2_per_mol_of_atoms": 1.14, "density_g_per_cm3": 7.22, "volume_Å3_per_atom": 21.06, "magnetic_order": "none", "dimensions_of_bonding": 3, "is_polar": false, "nearest_neighbours_Å": {"Ag–Zn": 2.77, "Ba–Ag": 3.31}, "neighbours": {"Ba": "6 Ag at 3.31 Å and 12 Zn at 3.62 Å", "Ag": "6 Zn at 2.77 Å, 3 Ag at 3.31 Å and 3 Ba at 3.31 Å", "Zn": "4 Ag at 2.77 Å, 4 Zn at 2.87 Å and 4 Ba at 3.62 Å [icosahedron]"}, "lowest_mixture_of_other_formulas": [{"formula": "BaZn13", "space_group": "Fm-3c", "share_of_atoms": 0.412, "formation_energy_eV_per_atom": -0.216, "structure_is_from": "the Materials Project"}, {"formula": "BaAg3Zn2", "space_group": "Cmcm", "share_of_atoms": 0.353, "formation_energy_eV_per_atom": -0.225, "structure_is_from": "OQMD"}, {"formula": "BaAg2", "space_group": "P6/mmm", "share_of_atoms": 0.235, "formation_energy_eV_per_atom": -0.291, "structure_is_from": "the Materials Project"}], "energy_above_that_mixture_meV_per_atom": 70}, "notes_on_the_results": {"notes": ["Another structure of this formula, one from Alexandria in space group Cmcm, lies 36 meV per atom below the crystal. That structure has a formation energy of −0.202 eV per atom and 21.5 Å³ per atom, and is listed with 12 atoms in its primitive cell. On its own mesh of k-points, that structure's gap is zero in r²SCAN.", "The BaAg₂ in the mixture lies 7 meV per atom below a measured form, which is in space group Imma (COD 2009180).", "No lower state came from starting with parallel spins."]}, "run_times": {"relaxation_and_ground_state": ["The learned potential PET-MAD, first guess at the structure, which DFT may not use (6 atoms): 11 s on 4 vCPUs (AMD EPYC).", "r²SCAN single point, 5 runs (6 atoms): from 9 s (288 k-points, spin-polarised, light settings) to 17 s (96 k-points, spin-polarised) on 4 vCPUs (Intel Xeon), summing to 60 s.", "r²SCAN relaxation (6 atoms, 441 k-points, 6 steps): 18 s on 4 vCPUs (Intel Xeon).", "r²SCAN single point with band energies (6 atoms, 441 k-points, bands at 166 k-points): 13 s on 4 vCPUs (Intel Xeon).", "Together these used 6.8 vCPU-minutes."]}}